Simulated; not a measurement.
{"title": "Oxidant's insertion, on hydroxylated β-Ga₂O₃(010), with 5.8 terminal OH and 5.8 bridging OH per nm²: first GaEt₃ binds at O–H and loses Et as C₂H₆; and in this step H₂O₂ puts one oxygen into the grafted atom's bond to Et", "sort": "oxidant's insertion", "process": "Steps of this sort occur in a co-reactant's half-cycle of atomic layer deposition. These molecules and this surface are one of many combinations that were calculated for comparison, and need not be a working process.", "equation": "O–GaEt₂* + H₂O₂ → O–GaEt(OEt)* + H₂O", "notation": "A star marks what is bound to the surface. The atoms before a grafted atom count the surface's hydrogens that its ligands have taken, and it may be bonded to more. Et is ethyl.", "surface": "hydroxylated β-Ga₂O₃(010), with 5.8 terminal OH and 5.8 bridging OH per nm², carrying the product of O–H* + GaEt₃ → O–GaEt₂* + C₂H₆. Its Ga atom is bonded to one O and one OH of the face's own", "molecules": ["GaEt₃, triethylgallium (TEGa)", "H₂O₂, hydrogen peroxide"], "series": [{"series": "on several surfaces: first GaEt₃ binds at X–H and loses Et as C₂H₆; and in this step H₂O₂ puts one oxygen into the grafted atom's bond to Et", "what_changes": "the surface", "here": "hydroxylated β-Ga₂O₃(010), with 5.8 terminal OH and 5.8 bridging OH per nm²"}, {"series": "on hydroxylated β-Ga₂O₃(010), with 5.8 terminal OH and 5.8 bridging OH per nm²: first GaL₃ binds at O–H and loses L as HL; and in this step H₂O₂ puts one oxygen into the grafted atom's bond to L", "what_changes": "the ligand L", "here": "Et"}, {"series": "on hydroxylated β-Ga₂O₃(010), with 5.8 terminal OH and 5.8 bridging OH per nm²: first GaEt₃ binds at O–H and loses Et as C₂H₆; and in this step a molecule puts one oxygen into the grafted atom's bond to Et", "what_changes": "the molecule", "here": "H₂O₂"}], "method": {"slab": "The slab was cut from the bulk crystal, with 6 planes, of which the lowest 2 are held. Water was split on it, at places that were sought with the learned potential PET-MAD and ranked in r²SCAN+rVV10. Its back has the same ending, which is held too. The cell has r²SCAN+rVV10's own lattice constants. For this record DFT relaxed all but the 64 held atoms of the slab's 182 (Ga₄₉C₄H₄₁O₈₈), in a periodic cell of 11.59 by 12.21 Å at 104° (1.37 nm²) that is 27.5 Å high.", "dft": "Plane-wave PAW DFT in our DFT code, with a cutoff of 540 eV (around which the plane waves fade out), the Γ point alone, Gaussian smearing of 0.01 eV and a dipole correction. Each gas is one molecule in a box, at the same cutoff. Structures were converged on r²SCAN+rVV10's own forces, to 0.03 eV/Å unless a doubt says otherwise, by our optimiser, in which a learned potential only chooses the next point. Each energy is then a single point with a search for lower electronic states, magnetic ones included. The values in HSE06-D3(BJ), rev-vdW-DF2, RPBE and ωB97M-V are such single points on r²SCAN+rVV10's structures, and not those methods' own minima or saddles. RPBE has no dispersion term, so can put a state that dispersion binds, as it does a large adsorbed molecule, far too high.", "search": "Paths were searched with the potential PET-MAD (PET-MAD-S 1.6, learned from r²SCAN without spin), with D3(BJ) added. From 2 choices of reacting atoms it relaxed 288 poses with the bonds half made, tried to climb from 35 of them to saddles, and drove the bonds from 20 other starts, and found 8 paths, repeats included. A second learned potential made 184 further searches for saddles and relaxed 200 poses of the adsorbed gas. 5 of the lowest paths were then tried in DFT. The record gives one that runs downhill from the gas if there is one, and otherwise the lowest, preferring those without side reactions. Each saddle has a negative curvature in DFT, and was followed down on both sides. A lower path, or another reaction altogether, may exist. Any barrier between the gas and the path's start wasn't searched for in DFT.", "zero_point_terms": "They are harmonic, from the vibrations of 18 atoms at and around the reacting bonds, with all the others held. Each is for r²SCAN+rVV10's own states, and needn't suit a method whose value is between others.", "warnings": "The optimiser's points go through the program's interface for dynamics, which can warn of a trajectory's energy whenever the search jumps to an unrelated structure. A real change of electronic state at a given structure shows against its single point, and is then listed as a doubt."}, "known_errors": ["This sort of step hasn't been checked against measurements. Where 17 of our saddles' energies from the gas were set against experiments, mostly for small molecules on silicon and metals, r²SCAN+rVV10 was off by 0.38 eV on average (70% of their mean size), and too low in 16. On the same structures the error was 0.30 eV (55%) in rev-vdW-DF2, 0.28 eV (51%) in RPBE.", "In 97 random steps of this kind, searched with one potential, a second search with twice the tries found a path more than 0.1 eV lower, or one with no barrier, in 16, where barriers averaged 0.9 eV. Three slower ones hadn't ended, and neither search can find a mechanism that wasn't among its routes.", "On our structures, mostly of non-metals, VASP's single points repeated 133 of r²SCAN+rVV10's barriers to 0.008 eV on average (1% of their mean size), and 159 reaction energies to 0.012 eV (1%). A finer k-mesh moved such values by under 0.01 eV on average (under 1%), and by 0.17 eV at most.", "Energies are electronic ones, extrapolated to no smearing, with no zero-point, thermal or entropy terms and no spin–orbit coupling. They hold for this slab and coverage, and the slab's size wasn't varied for this case."], "doubts": ["Some of these results are doubtful; see the notes after them."], "reacting_bonds": {"site_and_mechanism": "with the oxygen entering the bond", "bonds_to_form": ["Ga168–O183", "C170–O183", "H185–O184"], "bonds_to_break": ["Ga168–C170", "O183–O184", "O183–H185"]}, "outcome": "Two saddles were found on the path.", "values": [{"quantity": "barrier", "definition": "The energy of saddle 1 less that of the adsorbed complex. The path itself starts 0.50 eV above the latter, and no barrier between those two was calculated. The barrier leaves out saddle 2, since the gas's O–O bond has already parted in intermediate 1, which lies 4.6 eV below the reactants in r²SCAN+rVV10.", "eV": {"r²SCAN+rVV10": 1.22, "HSE06-D3(BJ)": 1.74, "rev-vdW-DF2": 1.06, "RPBE": 1.04, "ωB97M-V": 2.06}, "agreement": "The slab's 4 methods with dispersion span 1.00 eV, or 82% of r²SCAN+rVV10's value.", "zero_point_term_to_add_eV": {"r²SCAN+rVV10": -0.11}}, {"quantity": "saddle's energy from the gas", "definition": "The energy of saddle 1 less that of the reactants apart. It's negative where the saddle lies below the gas's level.", "eV": {"r²SCAN+rVV10": 0.01, "HSE06-D3(BJ)": 0.76, "rev-vdW-DF2": 0.09, "RPBE": 0.86, "ωB97M-V": 0.94}, "agreement": "The slab's 4 methods with dispersion agree on the sign, and span 0.93 eV.", "zero_point_term_to_add_eV": {"r²SCAN+rVV10": -0.02}}, {"quantity": "reverse barrier", "definition": "The energy of saddle 1 less that of the path's end. It's the largest such rise on the way back from the path's end.", "eV": {"r²SCAN+rVV10": 4.99, "HSE06-D3(BJ)": 5.56, "rev-vdW-DF2": 4.73, "RPBE": 4.8, "ωB97M-V": 5.89}, "agreement": "The slab's 4 methods with dispersion span 1.16 eV, or 23% of r²SCAN+rVV10's value.", "zero_point_term_to_add_eV": {"r²SCAN+rVV10": -0.14}}, {"quantity": "adsorption energy", "definition": "The energy of the adsorbed complex less that of the reactants apart. It's negative where the gas binds, before it reacts. Only places near the reacting sites were searched.", "eV": {"r²SCAN+rVV10": -1.21, "HSE06-D3(BJ)": -0.97, "rev-vdW-DF2": -0.98, "RPBE": -0.18, "ωB97M-V": -1.12}, "agreement": "The slab's 4 methods with dispersion agree on the sign, and span 0.24 eV, or 20% of r²SCAN+rVV10's value. RPBE, without dispersion, has the same sign as r²SCAN+rVV10.", "zero_point_term_to_add_eV": {"r²SCAN+rVV10": 0.09}}, {"quantity": "reaction energy", "definition": "The energy of the products apart less that of the reactants apart. It's negative where the step releases energy. The surface after was relaxed from this path's end, and may not be in its lowest form.", "eV": {"r²SCAN+rVV10": -4.34, "HSE06-D3(BJ)": -4.21, "rev-vdW-DF2": -4.09, "RPBE": -3.72, "ωB97M-V": -4.36}, "agreement": "The slab's 4 methods with dispersion agree on the sign, and span 0.27 eV, or 6% of r²SCAN+rVV10's value. RPBE, without dispersion, has the same sign as r²SCAN+rVV10.", "zero_point_term_to_add_eV": {"r²SCAN+rVV10": 0.02}}, {"quantity": "reaction energy to the lowest product found", "definition": "The same equation's energy, to the lowest product of a separate search over sites and conformers, which a learned potential proposed and DFT relaxed. No path to that product was calculated. This case's series take this value. Its route or site, before it relaxed: with the oxygen entering the bond. In it Ga168 is bonded to O138, O183, C177 and O155; C170 is bonded to H175, H174, O183 and C169; O183 is bonded to C170, Ga168 and Ga127.", "eV": {"r²SCAN+rVV10": -4.46, "HSE06-D3(BJ)": -4.32, "rev-vdW-DF2": -4.17, "RPBE": -3.74, "ωB97M-V": -4.5}, "agreement": "The slab's 4 methods with dispersion agree on the sign, and span 0.33 eV, or 7% of r²SCAN+rVV10's value. RPBE, without dispersion, has the same sign as r²SCAN+rVV10."}, {"quantity": "reaction energy before anything leaves", "definition": "The energy of the path's end less that of the reactants apart.", "eV": {"r²SCAN+rVV10": -4.98, "HSE06-D3(BJ)": -4.79, "rev-vdW-DF2": -4.64, "RPBE": -3.94, "ωB97M-V": -4.95}, "agreement": "The slab's 4 methods with dispersion agree on the sign, and span 0.34 eV, or 7% of r²SCAN+rVV10's value. RPBE, without dispersion, has the same sign as r²SCAN+rVV10.", "zero_point_term_to_add_eV": {"r²SCAN+rVV10": 0.12}}, {"quantity": "desorption energy of what leaves", "definition": "The energy of the products apart less that of the path's end. It includes the surface's relaxation afterwards, and no barrier to it was searched for.", "eV": {"r²SCAN+rVV10": 0.63, "HSE06-D3(BJ)": 0.58, "rev-vdW-DF2": 0.55, "RPBE": 0.23, "ωB97M-V": 0.59}, "agreement": "The slab's 4 methods with dispersion agree on the sign, and span 0.08 eV, or 13% of r²SCAN+rVV10's value. RPBE, without dispersion, has the same sign as r²SCAN+rVV10.", "zero_point_term_to_add_eV": {"r²SCAN+rVV10": -0.1}}], "rate_constants": {"about": "log₁₀ of rates in s⁻¹ over one saddle at one site, by harmonic transition-state theory. Each takes its method's energies, and r²SCAN+rVV10's quantum vibrations of the atoms that the zero-point terms cover, with those under 50 cm⁻¹ raised to that. The spread is that of the methods with dispersion. It isn't the whole error, since tunnelling, other paths, anharmonic motion and the other atoms' entropy are left out. None is given where a barrier is too low for the theory, or from a molecule that the method binds by under 3kT. They haven't been checked against measurements, and aren't rates of growth or etching.", "tables": [{"of": "From the gas over saddle 1. It's for a free site and an ideal gas at 1 Torr, and holds while adsorbed molecules mostly desorb again. None is given where they would mostly fill the site.", "rates": [{"celsius": 200, "log10_per_second": {"r²SCAN+rVV10": null, "HSE06-D3(BJ)": -7.0, "rev-vdW-DF2": 0.3, "RPBE": -7.9, "ωB97M-V": -8.9}}, {"celsius": 300, "log10_per_second": {"r²SCAN+rVV10": 1.1, "HSE06-D3(BJ)": -5.5, "rev-vdW-DF2": 0.5, "RPBE": -6.3, "ωB97M-V": -7.1}, "spread_in_decades": 8.2}, {"celsius": 400, "log10_per_second": {"r²SCAN+rVV10": 1.2, "HSE06-D3(BJ)": -4.4, "rev-vdW-DF2": 0.6, "RPBE": -5.1, "ωB97M-V": -5.8}, "spread_in_decades": 7.0}]}, {"of": "From the adsorbed complex over saddle 1. The molecule can desorb instead, so this doesn't rank gases by how readily they react.", "rates": [{"celsius": 100, "log10_per_second": {"r²SCAN+rVV10": -2.4, "HSE06-D3(BJ)": -9.4, "rev-vdW-DF2": -0.3, "RPBE": 0.0, "ωB97M-V": -13.8}, "spread_in_decades": 13.5}, {"celsius": 200, "log10_per_second": {"r²SCAN+rVV10": 0.9, "HSE06-D3(BJ)": -4.6, "rev-vdW-DF2": 2.6, "RPBE": null, "ωB97M-V": -8.1}, "spread_in_decades": 10.7}, {"celsius": 300, "log10_per_second": {"r²SCAN+rVV10": 3.1, "HSE06-D3(BJ)": -1.5, "rev-vdW-DF2": 4.5, "RPBE": null, "ωB97M-V": -4.4}, "spread_in_decades": 8.9}, {"celsius": 400, "log10_per_second": {"r²SCAN+rVV10": 4.6, "HSE06-D3(BJ)": 0.7, "rev-vdW-DF2": 5.8, "RPBE": null, "ωB97M-V": -1.7}, "spread_in_decades": 7.5}]}, {"of": "Backwards from the path's end over saddle 1. The molecule can desorb instead, so this doesn't rank gases by how readily they react.", "rates": [{"celsius": 100, "log10_per_second": {"r²SCAN+rVV10": -52.9, "HSE06-D3(BJ)": -60.5, "rev-vdW-DF2": -49.3, "RPBE": -50.3, "ωB97M-V": -65.0}, "spread_in_decades": 15.7}, {"celsius": 200, "log10_per_second": {"r²SCAN+rVV10": -38.9, "HSE06-D3(BJ)": -45.0, "rev-vdW-DF2": -36.1, "RPBE": -36.9, "ωB97M-V": -48.5}, "spread_in_decades": 12.4}, {"celsius": 300, "log10_per_second": {"r²SCAN+rVV10": -29.8, "HSE06-D3(BJ)": -34.8, "rev-vdW-DF2": -27.5, "RPBE": null, "ωB97M-V": -37.7}, "spread_in_decades": 10.2}, {"celsius": 400, "log10_per_second": {"r²SCAN+rVV10": -23.4, "HSE06-D3(BJ)": -27.7, "rev-vdW-DF2": -21.5, "RPBE": null, "ωB97M-V": -30.2}, "spread_in_decades": 8.7}]}]}, "notes": ["Where two minima follow each other on the path, the saddle between them wasn't located. They can differ in conformation or in bonding."], "states": {"about": "All of these are r²SCAN+rVV10's, unless a key names another method. An atom's number is its place in the cell, and a bonded neighbour is any atom within about 1.3 times the sum of the covalent radii, which at a saddle can be a mere contact. Energies count from the surface before the step, with any arriving gas far away. An imaginary wavenumber is from DFT's curvature along a direction that the optimiser's model gave, so its size is a lower limit. Stiff vibrations are the harmonic ones above 1300 cm⁻¹, of the atoms around the reacting bonds alone. Atoms' moments are Hirshfeld's. A slab's gap and edges are those of the whole thin slab at its k-points, surface states and underside included, so they aren't the material's own. Where a molecule has no bound empty level, its LUMO is a state of its box. The dipole is the whole cell's, and is positive where its positive end is on top.", "in_order": [{"state": "the surface before the step", "is": "a minimum", "lengths_Å": {"Ga168–C170": 1.97}, "bonded_neighbours_Å": {"Ga168": "O138 1.93, O155 2.00, C170 1.97, C177 1.99", "C170": "H175 1.09, H174 1.09, C169 1.54, Ga168 1.97"}, "bader_charges_e": {"Ga168": 1.54, "C170": -0.37}, "gap_eV": {"r²SCAN+rVV10": 2.6, "HSE06-D3(BJ)": 3.53}, "band_edges_from_the_vacuum_eV": {"r²SCAN+rVV10": {"highest_filled": -5.9, "lowest_empty": -3.3}, "HSE06-D3(BJ)": {"highest_filled": -6.47, "lowest_empty": -2.94}}, "dipole_e_Å": 0.08}, {"state": "the arriving gas", "is": "a molecule of H₂O₂", "lengths_Å": {"H185–O184": 1.88, "O183–O184": 1.45, "O183–H185": 0.97}, "stiff_vibrations_per_cm": [1332, 1444, 3758, 3761], "bonded_neighbours_Å": {"O183": "H185 0.97, O184 1.45", "O184": "H186 0.97, O183 1.45", "H185": "O183 0.97"}, "bader_charges_e": {"O183": -0.57, "O184": -0.57, "H185": 0.57}, "homo_lumo_gap_eV": {"r²SCAN+rVV10": 5.92, "HSE06-D3(BJ)": 7.33}}, {"state": "the adsorbed complex", "is": "a minimum off the path, the lowest that was found with the gas whole, which may lie at another site", "energy_eV": -1.21, "lengths_Å": {"H185–O184": 1.9, "O183–O184": 1.45, "O183–H185": 0.99, "O184–Ga125": 2.18, "H185–O132": 1.85}, "bonded_neighbours_Å": {"Ga125": "O152 1.91, O105 1.92, O132 1.93, O137 1.94, O113 2.09, O184 2.18", "O132": "Ga141 1.83, Ga125 1.93, Ga123 1.97", "O183": "H185 0.99, O184 1.45", "O184": "H186 0.98, O183 1.45, Ga125 2.18", "H185": "O183 0.99"}, "bader_charges_e": {"Ga125": 2.04, "O132": -1.32, "O183": -0.58, "O184": -0.68, "H185": 0.62, "sum over the atoms from the gas": -0.02}, "gap_eV": {"r²SCAN+rVV10": 2.63, "HSE06-D3(BJ)": 3.56}, "dipole_e_Å": -0.04, "other_bonds_since_the_reactants": "Ga125–O184 formed"}, {"state": "the path's start", "is": "a minimum", "energy_eV": -0.71, "lengths_Å": {"Ga168–O183": 2.92, "C170–O183": 3.33, "H185–O184": 1.88, "Ga168–C170": 1.96, "O183–O184": 1.45, "O183–H185": 0.97}, "other_bonds_since_the_reactants": "Ga126–O184 formed"}, {"state": "saddle 1", "is": "a saddle", "energy_eV": 0.01, "lengths_Å": {"Ga168–O183": 2.03, "C170–O183": 2.49, "H185–O184": 2.14, "Ga168–C170": 2.13, "O183–O184": 1.81, "O183–H185": 0.97}, "angles_deg": {"C170–Ga168–O183": 73, "O184–O183–Ga168": 109, "H185–O183–Ga168": 108, "Ga168–C170–O183": 52, "O184–O183–C170": 162, "H185–O183–C170": 98, "O183–O184–H185": 27, "O183–H185–O184": 57}, "imaginary_wavenumber_per_cm": 291, "bonded_neighbours_Å": {"Ga168": "O138 1.97, O155 1.99, O183 2.03, C177 1.99, C170 2.13", "C170": "H174 1.08, H175 1.10, C169 1.51, Ga168 2.13", "O183": "H185 0.97, Ga168 2.03", "O184": "H186 0.97, Ga126 2.10", "H185": "O183 0.97"}, "bader_charges_e": {"Ga168": 1.65, "C170": -0.28, "O183": -0.8, "O184": -0.83, "H185": 0.58}, "moments_muB": {"cell": 0.0, "O184": -0.31, "C170": 0.25, "O183": -0.11}, "gap_eV": {"r²SCAN+rVV10": 1.43, "HSE06-D3(BJ)": 2.22}, "dipole_e_Å": 0.27, "other_bonds_since_the_reactants": "Ga126–O184 formed"}, {"state": "intermediate 1", "is": "a minimum", "energy_eV": -4.64, "lengths_Å": {"Ga168–O183": 2.03, "C170–O183": 1.46, "H185–O184": 3.12, "Ga168–C170": 3.07, "O183–O184": 3.07, "O183–H185": 1.01}, "other_bonds_since_the_reactants": "Ga126–O184 and Ga168–O184 formed"}, {"state": "intermediate 2", "is": "a minimum", "energy_eV": -4.71, "lengths_Å": {"Ga168–O183": 2.36, "C170–O183": 1.45, "H185–O184": 3.1, "Ga168–C170": 3.33, "O183–O184": 3.12, "O183–H185": 0.98}, "bonded_neighbours_Å": {"Ga168": "O138 1.88, O155 2.07, O153 2.09, O184 2.21, O183 2.36, C177 1.96", "C170": "H174 1.09, H175 1.09, O183 1.45, C169 1.51", "O183": "H185 0.98, C170 1.45, Ga168 2.36", "O184": "H186 0.96, Ga126 2.02, Ga168 2.21", "H185": "O183 0.98"}, "bader_charges_e": {"Ga168": 1.78, "C170": 0.49, "O183": -1.19, "O184": -1.27, "H185": 0.62}, "gap_eV": {"r²SCAN+rVV10": 3.46, "HSE06-D3(BJ)": 4.46}, "dipole_e_Å": 0.36, "other_bonds_since_the_reactants": "Ga126–O184, O153–Ga168 and Ga168–O184 formed"}, {"state": "saddle 2", "is": "a saddle", "energy_eV": -4.2, "lengths_Å": {"Ga168–O183": 2.37, "C170–O183": 1.44, "H185–O184": 1.16, "Ga168–C170": 3.25, "O183–O184": 2.37, "O183–H185": 1.27}, "angles_deg": {"C170–Ga168–O183": 24, "O184–O183–Ga168": 56, "H185–O183–Ga168": 66, "Ga168–C170–O183": 42, "O184–O183–C170": 122, "H185–O183–C170": 113, "O183–O184–H185": 14, "O183–H185–O184": 154}, "imaginary_wavenumber_per_cm": 443, "bonded_neighbours_Å": {"Ga168": "O138 1.89, O155 2.03, O153 2.10, O184 2.21, O183 2.37, C177 1.97", "C170": "H174 1.09, H175 1.10, O183 1.44, C169 1.51", "O183": "C170 1.44, Ga127 2.12, Ga168 2.37", "O184": "H186 0.96, H185 1.16, Ga168 2.21", "H185": "O184 1.16"}, "bader_charges_e": {"Ga168": 1.78, "C170": 0.52, "O183": -1.21, "O184": -1.25, "H185": 0.62}, "gap_eV": {"r²SCAN+rVV10": 3.44, "HSE06-D3(BJ)": 4.44}, "dipole_e_Å": 0.29, "other_bonds_since_the_reactants": "Ga127–O183 and O153–Ga168 formed"}, {"state": "the path's end", "is": "a minimum", "energy_eV": -4.98, "lengths_Å": {"Ga168–O183": 1.91, "C170–O183": 1.44, "H185–O184": 0.98, "Ga168–C170": 2.8, "O183–O184": 4.23, "O183–H185": 3.53}, "bonded_neighbours_Å": {"Ga168": "O138 1.85, O183 1.91, O155 1.96, C177 1.95", "C170": "H174 1.09, H175 1.10, O183 1.44, C169 1.52", "O183": "C170 1.44, Ga168 1.91, Ga127 2.03", "O184": "H186 0.96, H185 0.98", "H185": "O184 0.98"}, "bader_charges_e": {"Ga168": 1.73, "C170": 0.52, "O183": -1.23, "O184": -1.21, "H185": 0.63}, "gap_eV": {"r²SCAN+rVV10": 3.36, "HSE06-D3(BJ)": 4.39}, "dipole_e_Å": 0.21, "other_bonds_since_the_reactants": "Ga127–O183 formed"}, {"state": "the surface after the step", "is": "a minimum", "lengths_Å": {"Ga168–O183": 1.89, "C170–O183": 1.44, "Ga168–C170": 2.82}, "bonded_neighbours_Å": {"Ga168": "O138 1.86, O183 1.89, O155 1.97, C177 1.95", "C170": "H174 1.09, H175 1.10, O183 1.44, C169 1.51", "O183": "C170 1.44, Ga168 1.89, Ga127 2.04"}, "bader_charges_e": {"Ga168": 1.73, "C170": 0.51, "O183": -1.22}, "gap_eV": {"r²SCAN+rVV10": 3.32, "HSE06-D3(BJ)": 4.35}, "band_edges_from_the_vacuum_eV": {"r²SCAN+rVV10": {"highest_filled": -6.51, "lowest_empty": -3.19}, "HSE06-D3(BJ)": {"highest_filled": -7.18, "lowest_empty": -2.83}}, "dipole_e_Å": 0.16, "other_bonds_since_the_reactants": "Ga127–O183 formed"}, {"state": "the leaving gas", "is": "a molecule of H₂O", "lengths_Å": {"H185–O184": 0.96}, "stiff_vibrations_per_cm": [1642, 3811, 3915], "bonded_neighbours_Å": {"O184": "H186 0.96, H185 0.96", "H185": "O184 0.96"}, "bader_charges_e": {"O184": -1.14, "H185": 0.57}, "homo_lumo_gap_eV": {"r²SCAN+rVV10": 7.22, "HSE06-D3(BJ)": 7.97}}]}, "structures": {"about": "Positions in Å of the reacting groups and the atoms that hold them, with the vacuum along +z. The slab is periodic in its plane, so two bonded atoms may be printed a cell apart. The minima and saddles are r²SCAN+rVV10's.", "the path's start": "Ga126 8.97 3.99 15.61; Ga127 5.49 7.86 15.53; O138 8.62 5.91 15.85; O153 10.49 3.96 16.77; O155 10.45 7.85 17.15; Ga168 8.92 6.69 17.66; C169 7.74 8.92 19.12; C170 7.41 7.89 18.04; H174 6.53 7.31 18.32; H175 7.15 8.44 17.12; C177 9.89 5.80 19.15; O183 6.94 4.59 18.05; O184 7.71 3.57 17.38; H185 7.25 4.47 18.96; H186 7.06 2.86 17.15", "saddle 1": "Ga126 8.89 3.98 15.68; Ga127 5.49 7.87 15.50; O138 8.66 5.97 15.84; O153 10.44 4.00 16.82; O155 10.35 7.91 17.07; Ga168 9.00 6.57 17.67; C169 7.92 8.75 19.36; C170 7.42 7.89 18.22; H174 6.40 7.54 18.35; H175 7.49 8.39 17.24; C177 10.10 5.96 19.21; O183 7.35 5.42 17.96; O184 7.70 3.74 17.39; H185 7.30 5.19 18.91; H186 6.78 3.44 17.26", "saddle 2": "Ga126 8.92 4.04 15.50; Ga127 5.63 7.84 15.69; O138 8.62 5.92 15.69; O153 9.88 4.43 17.13; O155 10.33 7.66 17.05; Ga168 8.93 6.27 17.52; C169 6.15 8.14 19.54; C170 6.86 8.65 18.31; H174 6.30 9.48 17.88; H175 7.86 9.03 18.56; C177 9.32 6.39 19.45; O183 7.01 7.64 17.29; O184 6.95 5.32 17.79; H185 6.76 6.47 17.72; H186 6.72 4.97 18.66", "the path's end": "Ga126 8.99 4.02 15.49; Ga127 5.64 7.83 15.72; O138 8.62 5.90 15.64; O153 10.12 4.30 16.96; O155 10.17 7.74 17.09; Ga168 8.56 6.64 17.34; C169 6.08 8.37 19.39; C170 6.98 8.77 18.24; H174 6.62 9.71 17.81; H175 8.00 8.96 18.61; C177 8.49 5.72 19.05; O183 7.05 7.80 17.18; O184 3.73 5.79 18.86; H185 3.94 6.58 18.31; H186 4.17 5.94 19.70"}, "notes_on_the_results": {"doubts": ["The path's start lies 0.50 eV above the adsorbed complex. No path up to it was converged, so a higher saddle may lie there. Or a much easier way may start from that complex.", "Another proposed path, which might be lower, came to nothing in DFT. It reacted in another way first.", "In the adsorbed complex, from which the barrier counts, the gas is bonded to Ga125 and not to the reacting site. By the saddle that hold has given way to Ga126–O184, and the value includes that change.", "The single point of saddle 1 has a force of 0.54 eV/Å, where the run that made its structure had 0.02. That run had no spin, and the single point has moments."]}, "run_times": ["search for the lowest product with the learned potential PET-MAD and D3(BJ), 2 runs (186 to 190 atoms): 938 to 984 s each on 16 vCPUs (AMD EPYC).", "first guesses at the step's saddles with the learned potential PET-MAD and D3(BJ), 2 runs (186 to 190 atoms): 858 to 871 s each on 16 vCPUs (AMD EPYC, Intel Xeon).", "relaxations with a learned potential, and not DFT, 3 runs (182 to 186 atoms): 43 to 80 s each on one shared H100.", "checks of the proposed structures with the learned potential PET-MAD and D3(BJ), 3 runs (186 to 190 atoms): 43 to 881 s each on 8 vCPUs (AMD EPYC, Intel Xeon).", "r²SCAN+rVV10 relaxation in our DFT code, with the learned potential PET-MAD choosing the steps, 16 runs (168 to 186 atoms): 39 to 149 s each on 16 vCPUs (AMD EPYC, Intel Xeon).", "r²SCAN+rVV10 single point in our DFT code, with a search for lower electronic states, 22 runs (168 to 186 atoms): 55 to 313 s each on 16 vCPUs (AMD EPYC, AMD EPYC 9755, Intel Xeon, Intel Xeon 6975P-C).", "r²SCAN+rVV10 relaxation of a molecule in our DFT code, with the learned potential PET-MAD choosing the steps, 3 runs (3 to 22 atoms): 18 to 37 s each on 8 vCPUs (AMD EPYC).", "r²SCAN+rVV10 single point of a molecule in our DFT code, with a search for lower electronic states, 3 runs (3 to 22 atoms): 16 to 35 s each on 8 vCPUs (AMD EPYC).", "search for the step's paths with the learned potential PET-MAD and D3(BJ) (186 atoms): 12,088 s on 16 vCPUs (AMD EPYC).", "searches for saddles and their ends with a learned potential, and not DFT, 3 runs (186 atoms): 41 to 987 s each on one shared H100.", "turning groups about their bonds, with no energies: 6 s on 4 vCPUs (AMD EPYC).", "r²SCAN+rVV10 search for saddles and their ends in our DFT code, with the learned potential PET-MAD choosing the steps, 2 runs (186 atoms): 5,857 to 21,943 s each on 16 vCPUs (AMD EPYC).", "rev-vdW-DF2 single point in our DFT code, with a search for lower electronic states, 2 runs (182 to 183 atoms): 62 to 77 s each on 16 vCPUs (AMD EPYC).", "RPBE single point in our DFT code, with a search for lower electronic states, 2 runs (182 to 183 atoms): 47 to 64 s each on 16 vCPUs (AMD EPYC, Intel Xeon).", "HSE06-D3(BJ) single point in our DFT code, with a search for lower electronic states (183 atoms): 469 s on 16 vCPUs (Intel Xeon).", "ωB97M-V single point in our DFT code, with a search for lower electronic states (183 atoms): 2,512 s on 16 vCPUs (Intel Xeon).", "rev-vdW-DF2 single point of a molecule in our DFT code, with a search for lower electronic states, 2 runs (3 to 4 atoms): 15 to 21 s each on 8 vCPUs (AMD EPYC, Intel Xeon).", "RPBE single point of a molecule in our DFT code, with a search for lower electronic states, 2 runs (3 to 4 atoms): 8 s each on 8 vCPUs (AMD EPYC).", "HSE06-D3(BJ) single point of a molecule in our DFT code, with a search for lower electronic states, 2 runs (3 to 4 atoms): 14 to 15 s each on 8 vCPUs (AMD EPYC).", "ωB97M-V single point of a molecule in our DFT code, with a search for lower electronic states, 2 runs (3 to 4 atoms): 37 to 42 s each on 8 vCPUs (AMD EPYC).", "HSE06-D3(BJ) single point in our DFT code, with a search for lower electronic states (182 atoms): 23 s on one H200.", "ωB97M-V single point in our DFT code, with a search for lower electronic states (182 atoms): 42 s on one H100.", "rev-vdW-DF2 single points on 6 structures in our DFT code, with a search for lower electronic states (186 atoms): 459 s on 16 vCPUs (AMD EPYC).", "RPBE single points on 6 structures in our DFT code, with a search for lower electronic states (186 atoms): 403 s on 16 vCPUs (AMD EPYC).", "HSE06-D3(BJ) single points on 6 structures in our DFT code, with a search for lower electronic states (186 atoms): 3,460 s on 16 vCPUs (AMD EPYC 9755).", "ωB97M-V single points on 6 structures in our DFT code, with a search for lower electronic states (186 atoms): 10,612 s on 16 vCPUs (Intel Xeon 6975P-C).", "r²SCAN+rVV10 force constants by finite differences in our DFT code, 7 runs (182 to 186 atoms): 901 to 3,470 s each on 16 vCPUs (AMD EPYC, Intel Xeon).", "r²SCAN+rVV10 force constants by finite differences in our DFT code, 2 runs (3 to 4 atoms): 47 to 62 s each on 8 vCPUs (AMD EPYC)."]}